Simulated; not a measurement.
{"formula": "MgHfTi", "space_group": "Cmcm", "property": "orbital make-up of the electronic states", "method": {"name": "r²SCAN, with Löwdin's projections of the states", "program": "our DFT code", "known_error": "In our tests on 61 crystals, our DFT code and VASP agreed within 0.05 eV on a centre and 1 point on a share nine times in ten, but another choice of orbitals often changes a share by 10 to 60% of itself, and typically moves a centre by 0.1 eV, or by 0.3 for an early metal's d and 0.7 for a metal's p."}, "notes": ["Our DFT code projects the states on free atoms' orbitals, made orthogonal by Löwdin's method, and our own script averages over energy, so counts and shares are approximate.", "A shell's centre is the mean energy of the middle 80% of its filled states, over all its element's atoms, and its marks are the means around their 10% and 90% points. Its count includes its share of the bonds, so a formally empty shell has one too.", "Energies are from the Fermi level, and states are counted down to −17 eV. A shell may have gaps between its marks, so its centre is a mean and needn't be a level. Weight in a distant band can pull a mark far out, and the centre too.", "Densities of states are of both spins, and are converged to about 5%, except beside narrow peaks and in dips. Those at the Fermi level are averaged over about 0.1 eV, so beside a steep edge they take in its tail.", "The rest of the states lies in shells that aren't named, such as most elements' outer s, or in no orbital, as between the atoms. Most metals' empty p shells aren't projected on, so their neighbours' counts and shares take in part of that weight.", "These states are calculated without spin–orbit coupling, which would split Hf 5d."], "values": {"filled_shells": {"Hf 5d": {"electrons_per_atom": 3.3, "centre_eV": -1.77, "lower_mark_eV": -3.2, "upper_mark_eV": -0.5}, "Ti 3d": {"electrons_per_atom": 3.0, "centre_eV": -1.48, "lower_mark_eV": -2.8, "upper_mark_eV": -0.3}}, "states_at_the_fermi_level_per_eV_per_atom": 0.66, "mean_states_per_eV_per_atom_in_ranges_from_the_fermi_level": {"−1.5 to 0 eV": 0.86, "−0.3 to 0 eV": 0.55, "0 to 0.3 eV": 0.94, "0 to 1.5 eV": 1.28}, "shares_at_the_fermi_level_percent": {"Ti 3d": 50, "Hf 5d": 33, "the rest": 16}, "states_at_the_fermi_level_per_eV_per_atom_of_its_element": {"Hf 5d": 0.66, "Ti 3d": 0.99}}, "structure": {"cell": {"a": 3.006, "b": 17.433, "c": 4.713}, "sites": [["Mg", "4c", 0, 0.2057, 0.25], ["Hf", "4c", 0, 0.3902, 0.25], ["Ti", "4c", 0, 0.034, 0.25]], "relaxed_in": "r²SCAN", "starting_structure": "a calculated one from the Alexandria database"}, "ground_state": {"method": "r²SCAN", "program": "our DFT code", "energy_above_hull_meV_per_atom": 85, "magnetic_order": "none"}, "notes_on_the_results": {"notes": ["Within 1.5 eV of the Fermi level the density of states, per eV and atom and averaged over about 0.1 eV, is highest (1.64) at +0.70 eV. Within 1.5 eV of the Fermi level it is lowest (0.51) at −0.25 eV."]}, "run_times": {"this_property": ["Our DFT code, r²SCAN single point with density of states (6 atoms, 1,152 k-points, 6,776-point k-mesh for the density of states): 72 s on 16 vCPUs (Intel Xeon)."]}}